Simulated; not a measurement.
{"material": "amorphous Zr₀.₆Zn₀.₄O₁.₆ on GaN", "family": "amorphous insulators on GaN and silicon carbide", "design": {"channel": "GaN", "host": "Zr", "guest": "Zn", "share": 0.4, "nitrogen": 0}, "what": "band alignment of amorphous Zr₀.₆Zn₀.₄O₁.₆ on GaN(0001)", "method": "The line-up is the mean of 10 stacks in r²SCAN, and the insulator's edges are the median of 6 vibrating cells in dielectric-dependent PBE0. All were quenched with the learned potential PET-MAD. The channel's edges are HSE06's, with spin–orbit coupling. The code is our DFT code, but for the channel's lattice and spin–orbit shift and the permittivity, which are VASP's. The interfaces are abrupt, with no interlayer. A stack has a gap if r²SCAN gives it over 0.3 eV at its one k-point. The others are averaged in, and the barriers are unsound if they are the majority. The optical permittivity is from r²SCAN in VASP.", "check_against_measurements": {"summary": "Barriers for holes were compared with 18 photoemission values from three groups, mostly of simple oxides on GaN. A change of insulator within one group's values was 0.63 eV off, against 1.03 eV for predicting no change, but among the metal oxides alone it was hardly better than predicting no change. Barriers for electrons failed the same check (1.6 eV off, no better than no change), and oxynitrides, the interface's own dipole and the other properties are unchecked.", "properties": {"barrier for holes": {"bar": "missed, with an error in a change of 0.63 eV, where 0.5 was allowed and predicting no change gives 1.03", "least_change_taken_as_resolved": "0.65 eV"}}, "failed": {"barrier for electrons": "an error in a change of 1.63 eV, against a bar of 0.50 and 1.60 for predicting no change"}}, "known_limit": "Against 12 measured cases on GaN and SiC, ten of this method's conduction edges were within about 0.8 eV, as often high as low. MgO's was about 3 eV too low, and that of an oxide of Al and Ti 1.5 eV too high. So a change in the barrier for electrons between insulators was no better than predicting none.", "caveats": ["By our own rule, a cell is partly crystallised if its cations' strongest Bragg peak is over half a perfect crystal's. Glassy ones have 0.15 to 0.4 of it, and some lie between.", "The hybrid's gaps of these glasses can miss those of real films by about 2 eV either way. Silica's is 9.9 eV against a measured 8.9 (Afanas'ev and Stesmans, 2000), and MgO's barriers on GaN are 2.3 eV for holes and 0.1 for electrons, against a measured 1.2 and 2.8 (Supardan and colleagues, 2019)."], "against_photoemission": "This very pair wasn't compared. In the check's ZrO₂ on GaN, the insulator's conduction edge over the channel's valence edge is 0.32 eV below one group's measured value, and the barrier for holes is 0.75 eV above one group's measured value. This design may miss by another amount.", "percent_of_stacks_with_a_gap": 100.0, "channel_gap_ev": 3.154, "values": {"electron_barrier_ev": 1.259, "hole_barrier_ev": 0.872, "insulator_gap_ev": 5.286, "density_g_cm3": 5.439, "optical_permittivity": 4.397}, "standard_errors_of_sampling": {"electron_barrier_ev": 0.091, "hole_barrier_ev": 0.07, "insulator_gap_ev": 0.11, "density_g_cm3": 0.032, "optical_permittivity": 0.039}, "partly_crystallised_but_counted_with_the_rest": {"stacks": "0 of 10", "cells_of_the_glass": "0 of 6"}, "definitions": "The barrier for holes is the channel's valence edge less the insulator's, and that for electrons is the insulator's conduction edge less the channel's. By our own rule, the glass's valence edge passes over one filled level for every 20 anions, which in oxides usually puts it 0.2 to 0.7 eV under the highest, and with nitrogen can put it further. Its conduction edge passes over up to as many empty levels that are spread over fewer than ten atoms.", "run_times": ["r²SCAN and HSE06 on the channel's crystal in our DFT code (4 atoms): 11 s on 16 vCPUs (Intel Xeon).", "melt, quench and vibrations of the glass with PET-MAD, 6 runs (109 atoms): 2,096 to 2,521 s each on 4 vCPUs (AMD EPYC).", "r²SCAN relaxation of the glass in our DFT code, 6 runs (109 atoms): 171 to 1,187 s each on 16 vCPUs (AMD EPYC, Intel Xeon).", "levels of the glass in our DFT code, once with HSE06 and twice with dielectric-dependent PBE0, 6 runs (109 atoms): 314 to 492 s each on 16 vCPUs (AMD EPYC, Intel Xeon).", "melt and quench of the insulator on the channel with PET-MAD, 10 runs (294 atoms): 824 to 2,091 s each on 16 vCPUs (AMD EPYC, Intel Xeon).", "r²SCAN relaxation of the stack in our DFT code, 10 runs (384 atoms): 339 to 1,074 s each on 16 vCPUs (AMD EPYC, Intel Xeon)."]}